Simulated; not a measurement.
{"formula": "Ti3Ni4Bi2Sb2", "space_group": "I-42m", "property": "spin–orbit splittings at the band edges", "method": {"name": "r²SCAN with spin–orbit coupling", "program": "dft", "known_error": "In our tests on 11 semiconductors with no atom heavier than tellurium, r²SCAN's split-off energies were typically 5% under the measured ones (in Carrier and Wei, arXiv:cond-mat/0403409), while its gaps are usually too narrow, and its spin splittings have had only one test against measurement (Sakano et al., arXiv:1205.3005)."}, "notes": ["The bands, and so the gap, were made self-consistent with spin–orbit coupling, with no atom moved.", "Coordinates of k are in the reciprocal axes of the conventional cell."], "caution": "The crystal's structure or ground state is in some doubt; see the notes after the results.", "values": {"r²SCAN_gap_without_the_coupling_eV": 0.61, "r²SCAN_gap_with_the_coupling_eV": 0.57, "valence_top_at": "near k = (0.52, 0.48, 0)", "conduction_bottom_at": "near k = (0.04, 0.04, 1)", "valence_spin_splitting_meV": 27, "valence_spin_splitting_coefficient_α_eV_Å": 0.43, "conduction_spin_splitting_meV": 6, "conduction_spin_splitting_coefficient_α_eV_Å": "under 0.05"}, "structure": {"cell": {"a": 5.929, "c": 11.845}, "sites": [["Ti", "2a", 0, 0, 0], ["Ti", "4d", 0, 0.5, 0.25], ["Ni", "8i", 0.2351, 0.2351, 0.134], ["Bi", "4c", 0, 0.5, 0], ["Sb", "4e", 0, 0, 0.2635]], "relaxed_in": "r²SCAN", "starting_structure": "a calculated one from the Open Quantum Materials Database"}, "ground_state": {"method": "r²SCAN", "program": "dft", "energy_above_hull_meV_per_atom": 0, "magnetic_order": "none"}, "notes_on_the_results": {"notes": ["Without the coupling, neither edge is a threefold level that lies clear of the other bands, so no split-off energy is given.", "Spins at the valence edge: the band's two branches lie 27 meV apart. The edge lies 0.031 Å⁻¹ from the zone-boundary point k = (0.5, 0.5, 0), where time reversal makes them meet, and 7.3 meV higher than the band there. Near that point they part by 2αk, with a linear coefficient α of 0.43 eV Å along [1 −1 0], 0.10 along [1 1 0], and next to nothing at right angles to both. The spins keep mostly to one axis, along [1 1 0]. Their component along it makes up 95% of their squared length, with each direction of k weighted by its splitting squared. The points that are equivalent to it, or nearly, have other axes, and over them all the share is 50%. Rashba's pattern makes up 28% of the spins' squared length, with the same weights.", "Spins at the conduction edge: the band's two branches lie 5.8 meV apart. The edge lies 0.062 Å⁻¹ from the zone-boundary point k = (0, 0, 1), where time reversal makes them meet, and 2.2 meV lower than the band there. Near that point they have no splitting that is linear in k, or one with a coefficient under 0.05 eV Å. The fit gives about 0.039, which is too small to be resolved here.", "The remaining notes are on the crystal's structure and ground state.", "Without spin–orbit coupling, a narrow gap in r²SCAN of a compound of Sb, Te, Hg or Tl can be too wide as well as too narrow."]}, "run_times": {"this_property": ["r²SCAN+SOC single point with band energies (11 atoms, 75 k-points, with a search for the band edges over many further k-points): 41 s on 16 vCPUs (AMD EPYC)."]}}